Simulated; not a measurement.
{"formula": "Fe3At8", "space_group": "C2/m", "property": "relaxed structure and formation energy", "method": {"name": "r²SCAN+rVV10", "program": "our DFT code", "known_error": "On crystals of molecules or chains in our tests, it missed measured formation enthalpies by 0.07 eV per atom and volumes by 3% on average."}, "notes": ["DFT took every step of the relaxation. No distortion of lower symmetry was looked for, except any that an order of spins or orbitals brings, so the crystal may be unstable against one.", "The values with spin–orbit coupling rest on a further run, with no atom moved and the spins started along c. All the others leave it out. In our tests on six compounds, our DFT code and VASP differed by 0.01 eV per atom on average in the coupling's effect on the formation energy.", "The hull is built from a list of measured and predicted phases of these elements, in the same method. Most of those were relaxed by a learned potential and then loosely by DFT, which in a few left the potential's cell as it was.", "A label such as Fe1 counts that element's sites, in the structure's order.", "Our list of phases has no other structure of this formula, so none was compared.", "Nearly all the compounds of At from which the hull is built are copies of like elements' compounds, so a missing competing phase is likelier than usual.", "Astatine has no stable isotope, so this crystal is radioactive.", "Its gap is called direct or indirect in the zone of the magnetic cell, which is twice as large as the crystal's primitive cell and folds its bands.", "Its band edges weren't searched for again with spin–orbit coupling, so its gap with that may be too wide. Its two gaps alone don't show whether spin–orbit coupling has inverted the bands.", "Without a U, the gap in r²SCAN+rVV10 of a compound with moments on an open d shell can be several times too narrow.", "With spin–orbit coupling a gap in r²SCAN+rVV10 is usually too narrow, unless the bands are inverted, so it needn't be nearer the real one than the gap without.", "r²SCAN+rVV10 can choose the wrong magnetic order, or give one to a crystal that really has none."], "values": {"formation_energy_eV_per_atom": -0.087, "energy_above_hull_meV_per_atom": 12, "band_gap_eV": 0.94, "gap_is_direct": true, "least_direct_gap_eV": 0.94, "density_g_per_cm3": 7.1, "volume_Å3_per_atom": 39.3, "magnetic_order": "antiferromagnetic", "kind_of_order_is_decided_in_this_method": true, "net_moment_μB_per_formula_unit": 0.0, "formation_energy_with_spin_orbit_eV_per_atom": -0.011, "band_gap_with_spin_orbit_eV": 0.57, "dimensions_of_bonding": 1, "is_polar": false, "nearest_neighbours_Å": {"Fe–At": 2.59}, "neighbours": {"Fe1": "6 At (4 at 2.91 and 2 at 2.92 Å) [FeAt₆ octahedron, angles 87 to 93°]", "Fe2": "4 At (1 at 2.59 and 3 at 2.65 Å) [FeAt₄ tetrahedron, angles 105 to 112°]", "At1": "2 Fe at 2.65 and 2.92 Å (123° apart)", "At2": "1 Fe at 2.59 Å", "At3": "2 Fe at 2.65 and 2.91 Å (79° apart)"}, "shortest_distances_of_other_pairs_Å": {"Fe–Fe": 3.56}, "lowest_mixture_of_other_formulas": [{"formula": "FeAt2", "space_group": "Ibam", "share_of_atoms": 0.818, "formation_energy_eV_per_atom": -0.121, "structure_is_by_analogy": true}, {"formula": "At", "share_of_atoms": 0.182}], "energy_above_that_mixture_meV_per_atom": 12}, "structure": {"cell": {"a": 14.423, "b": 8.74, "c": 6.86, "beta": 90.92}, "sites": [["Fe", "2a", 0, 0, 0], ["Fe", "4i", 0.1679, 0, 0.6257], ["At", "4i", 0.1697, 0, 0.2389], ["At", "4i", 0.3408, 0, 0.7333], ["At", "8j", 0.0797, 0.2418, 0.7647]], "relaxed_in": "r²SCAN+rVV10", "before_relaxation": {"source": "a guess, made by putting other elements into another crystal's structure, with its cell estimated from like compounds, by learned potentials and a fit to DFT's volumes", "space_group": "C2/m", "cell": {"a": 14.617, "b": 9.162, "c": 7.023, "beta": 90.7}, "sites": [["Fe", "2a", 0, 0, 0], ["Fe", "4i", 0.163, 0, 0.6066], ["At", "4i", 0.1588, 0, 0.2303], ["At", "4i", 0.3205, 0, 0.6948], ["At", "8j", 0.0791, 0.2137, 0.7595]]}}, "notes_on_the_results": {"notes": ["The strongest bonds, judged by their lengths, form chains, and the shortest contact between those is At–At at 4.12 Å.", "The formation energy is relative to ferromagnetic bcc Fe and solid At₂ (a calculated form, as the solid has never been made).", "r²SCAN puts the magnetic metals Cr, Fe and Co too low in energy beside many of their compounds, so one that has been made can seem unstable, most of all where that element is among its competing phases. In our tests, the formation energies of CoSb, Co₂P, Zr₂Co, HfCo₂, FeGe, FeSi and Cr₃Si lay about 0.1 to 0.2 eV per atom above measured ones, but those of Pt's alloys with Cr or Fe (CrPt₃, FePt, FePt₃ and Fe₃Pt) lay about as far below. Spin–orbit coupling, left out unless a result names it, is strong in At. In our r²SCAN tests it raised four astatides' formation energies by 0.2 eV per At atom, lowered KAtF₄'s by as much, and narrowed the astatides' gaps by up to 0.9 eV."]}, "run_times": {"relaxation_and_ground_state": ["Our DFT code, r²SCAN+rVV10 single point, 2 runs (11 atoms): 65 s (48 k-points, light settings) and 1.9 min (24 k-points, spin-polarised) on 4 vCPUs (Intel Xeon).", "Our DFT code, r²SCAN+rVV10 single point, 17 runs (spin-polarised): from 30 s (11 atoms, 48 k-points, light settings) to 15 min (22 atoms, 24 k-points, light settings) on 16 vCPUs (Intel Xeon), summing to 42 min.", "Our DFT code, r²SCAN+rVV10 relaxation, unconverged, 2 runs (spin-polarised): 23 min (11 atoms, 48 k-points, 30 steps) and 26 min (22 atoms, 24 k-points, 31 steps) on 16 vCPUs (Intel Xeon).", "Our DFT code, r²SCAN+rVV10 relaxation, 4 runs (spin-polarised): from 2.3 min (11 atoms, 90 k-points, 2 steps) to 9.6 min (11 atoms, 48 k-points, 15 steps) on 16 vCPUs (Intel Xeon), summing to 18 min.", "Our DFT code, r²SCAN+rVV10 single point with band energies, 3 runs (22 atoms, spin-polarised): from 2.5 min (18 k-points, bands at 13 k-points) to 5.9 min (45 k-points, bands at 62 k-points) on 16 vCPUs (Intel Xeon), summing to 11 min.", "Our DFT code, r²SCAN+rVV10+SOC single point with band energies (22 atoms, 18 k-points, bands at 13 k-points): 35 min on 16 vCPUs (Intel Xeon).", "Together these used 41 vCPU-hours."]}}